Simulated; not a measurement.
{"series": "surface segregation, as the crystal changes (dopant: Sn; face: (111)-2×2 with adatoms; cover: none)", "what_changes": "the crystal", "about": "These values are gathered from the members' own records, and the series may have further members that aren't given here. A pair of members is compared in the methods that have both. The methods disagree on it if two put it in opposite orders, each by more than any stated margin, and it's otherwise too close to tell if one is within that margin. Signs are counted likewise. A percentage is null where the mean size is within the margin. Agreement between methods doesn't show that they're right.", "quantities": [{"quantity": "the segregation energy from a deep layer to the lowest site in the outermost layer of the atoms that it replaces, with any cover left in place, in eV", "methods_and_checks": ["Plane-wave PAW DFT on slabs in the DFT code, with no zero-point terms. The structures were relaxed with r²SCAN+rVV10, and any other method is a single point on those. This sort of step missed our check against measurements. Against 6 measured segregation enthalpies on Si(001) and Ge(001), r²SCAN+rVV10 was off by 0.29 eV on average (53% of their mean size), and too low in 4. On the same structures the error was 0.30 eV (53%) in HSE06-D3(BJ), 0.26 eV (47%) in rev-vdW-DF2, 0.28 eV (51%) in RPBE. Of 9 differences over 0.3 eV between those cases, r²SCAN+rVV10 had the right sign in 8, and was off by 0.39 eV (72%) on average. The references are all one laboratory's, from growth that may not have reached equilibrium, and no compound was checked. RPBE has no dispersion term, so can put a state that dispersion binds, as it does a large adsorbed molecule, far too high. The methods' agreement is therefore also counted without it. "], "members": [{"member": "Ge", "r²SCAN+rVV10": -0.66, "HSE06-D3(BJ)": -0.57, "rev-vdW-DF2": -0.65, "RPBE": -0.68}, {"member": "Si", "r²SCAN+rVV10": -1.15, "HSE06-D3(BJ)": -1.08, "rev-vdW-DF2": -1.26, "RPBE": -1.29}], "agreement": {"margin": 0.03, "all methods but RPBE": {"on_each_member's_sign": {"agree": 2, "disagree": 0}, "on_each_pair's_order": {"agree": 1, "disagree": 0}}, "all methods": {"on_each_member's_sign": {"agree": 2, "disagree": 0}, "on_each_pair's_order": {"agree": 1, "disagree": 0}}, "HSE06-D3(BJ) against r²SCAN+rVV10": {"on_each_member's_sign": {"agree": 2, "disagree": 0}, "on_each_pair's_order": {"agree": 1, "disagree": 0}, "mean_difference": 0.08, "mean_absolute_difference_as_percent_of_the_mean_size": 8.8, "mean_absolute_difference_in_changes_between_members_as_percent_of_their_mean_size": 4.1}, "rev-vdW-DF2 against r²SCAN+rVV10": {"on_each_member's_sign": {"agree": 2, "disagree": 0}, "on_each_pair's_order": {"agree": 1, "disagree": 0}, "mean_difference": -0.05, "mean_absolute_difference_as_percent_of_the_mean_size": 6.6, "mean_absolute_difference_in_changes_between_members_as_percent_of_their_mean_size": 24.5}, "RPBE against r²SCAN+rVV10": {"on_each_member's_sign": {"agree": 2, "disagree": 0}, "on_each_pair's_order": {"agree": 1, "disagree": 0}, "mean_difference": -0.08, "mean_absolute_difference_as_percent_of_the_mean_size": 8.8, "mean_absolute_difference_in_changes_between_members_as_percent_of_their_mean_size": 24.5}}}, {"quantity": "the segregation energy from a deep layer to the lowest site in the second outermost layer of the atoms that it replaces, with any cover left in place, in eV", "methods_and_checks": ["Plane-wave PAW DFT on slabs in the DFT code, with no zero-point terms. The structures were relaxed with r²SCAN+rVV10, and any other method is a single point on those. This sort of step missed our check against measurements. Against 6 measured segregation enthalpies on Si(001) and Ge(001), r²SCAN+rVV10 was off by 0.29 eV on average (53% of their mean size), and too low in 4. On the same structures the error was 0.30 eV (53%) in HSE06-D3(BJ), 0.26 eV (47%) in rev-vdW-DF2, 0.28 eV (51%) in RPBE. Of 9 differences over 0.3 eV between those cases, r²SCAN+rVV10 had the right sign in 8, and was off by 0.39 eV (72%) on average. The references are all one laboratory's, from growth that may not have reached equilibrium, and no compound was checked. RPBE has no dispersion term, so can put a state that dispersion binds, as it does a large adsorbed molecule, far too high. The methods' agreement is therefore also counted without it. "], "members": [{"member": "Ge", "r²SCAN+rVV10": -0.35, "HSE06-D3(BJ)": -0.32, "rev-vdW-DF2": -0.3, "RPBE": -0.29}, {"member": "Si", "r²SCAN+rVV10": -0.68, "HSE06-D3(BJ)": -0.6, "rev-vdW-DF2": -0.75, "RPBE": -0.77}], "agreement": {"margin": 0.03, "all methods but RPBE": {"on_each_member's_sign": {"agree": 2, "disagree": 0}, "on_each_pair's_order": {"agree": 1, "disagree": 0}}, "all methods": {"on_each_member's_sign": {"agree": 2, "disagree": 0}, "on_each_pair's_order": {"agree": 1, "disagree": 0}}, "HSE06-D3(BJ) against r²SCAN+rVV10": {"on_each_member's_sign": {"agree": 2, "disagree": 0}, "on_each_pair's_order": {"agree": 1, "disagree": 0}, "mean_difference": 0.055, "mean_absolute_difference_as_percent_of_the_mean_size": 10.7, "mean_absolute_difference_in_changes_between_members_as_percent_of_their_mean_size": 15.2}, "rev-vdW-DF2 against r²SCAN+rVV10": {"on_each_member's_sign": {"agree": 2, "disagree": 0}, "on_each_pair's_order": {"agree": 1, "disagree": 0}, "mean_difference": -0.01, "mean_absolute_difference_as_percent_of_the_mean_size": 11.7, "mean_absolute_difference_in_changes_between_members_as_percent_of_their_mean_size": 36.4}, "RPBE against r²SCAN+rVV10": {"on_each_member's_sign": {"agree": 2, "disagree": 0}, "on_each_pair's_order": {"agree": 1, "disagree": 0}, "mean_difference": -0.015, "mean_absolute_difference_as_percent_of_the_mean_size": 14.6, "mean_absolute_difference_in_changes_between_members_as_percent_of_their_mean_size": 45.5}}}]}